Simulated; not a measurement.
{"formula": "BiScO4", "space_group": "Cmmm", "property": "point defect", "of": {"defect": "Cl on O's site", "site": ["O", "4g", 0.3059, 0, 0]}, "method": {"name": "HSE06 supercell at one k-point, with the atoms held where r²SCAN left them after a search in PBEsol, and corrected for its size", "program": "VASP 6.6.1, with our DFT code for the band gap and the permittivities, and pydefect 0.10.1 for the correction", "known_error": "Twenty donors' levels were 0.13 eV from measured ones on average, but the eight deeper than 0.1 eV were 0.3 off and the worst 1.2."}, "notes": ["Charges from +1 to −1 were calculated, in a supercell of 72 atoms whose images lie 9.7 Å apart. There, at one mean-value k-point, away from Γ, VASP relaxed twelve defect structures with PBEsol, and then, with r²SCAN, the best at each charge that the defect held. A relaxation stops, often at its first step in the second functional, once it is predicted to gain under 4 meV more in the first or 8 meV in the second, and that gain is counted. One that runs out of steps may have up to 50 meV left. The size correction (after Kumagai and Oba) uses a static permittivity of 16.5 to 17.6 by axis. Of two sites it is on the one that is lowest at a charge of +1, by 0.07 eV in PBEsol. Its other charges were started only there, and on another site its levels may differ.", "Only the nearest neighbours are listed, so longer bonds may be left out.", "A shallow level's depth isn't the hybrid's own, since the model takes its mass and permittivity from the study in r²SCAN."], "caution": "Some of these results are doubtful; see the notes after them.", "values": {"host_band_gap_eV": 1.75, "stable_charges": [1, 0], "further_charges_may_be_stable": true, "transition_levels": [{"charges": "+1/0", "above_valence_band_eV": 1.74, "below_conduction_band_eV": 0.01, "kind": "shallow donor"}]}, "structure": {"cell": {"a": 6.735, "b": 6.992, "c": 3.282}, "sites": [["Bi", "2a", 0, 0, 0], ["Sc", "2c", 0.5, 0, 0.5], ["O", "4g", 0.3059, 0, 0], ["O", "4j", 0, 0.1952, 0.5]], "relaxed_in": "r²SCAN", "starting_structure": "a calculated one from the Alexandria database"}, "ground_state": {"method": "r²SCAN", "program": "our DFT code", "energy_above_hull_meV_per_atom": 22, "magnetic_order": "none"}, "notes_on_the_results": {"notes": ["VASP then ran HSE06 on two of the defect's structures and on the perfect cell, with the atoms held. Those are the states that were stable in r²SCAN or might become so, and the hybrid hasn't tested any other charge. The valence-band top is the perfect cell's highest level, moved by r²SCAN's step from its k-point to the true top, and the gap of 1.7 eV is HSE06's by our DFT code. These values leave out spin–orbit coupling, which widens the ground state's gap by 0.04 eV.", "As the Fermi level rises through the gap, the defect's charge goes from +1 to 0. (+1/0) is shallow: no deeper state of its electron was found, and a hydrogen-like model with a calculated band mass of 0.26 free-electron masses binds it by roughly 0.013 eV. No negative state was found to be stable in the gap.", "Counting from the valence-band top, the study from r²SCAN's energies, in the same gap, has (+1/0) shallow, about 0.013 eV from the conduction-band bottom by a hydrogen-like model.", "At a charge of +1, it has 1 Bi at 2.41 Å, 2 Sc at 2.44 Å and 5 O at 2.67 to 2.91 Å, where O had 1 Bi at 2.06 Å, 2 Sc at 2.10 Å and 5 O at 2.62 to 2.99 Å, and lies 0.4 Å off the site.", "At a charge of −1 the extra electrons spread widely from each of the search's usual starting structures that settled in PBEsol, whose conduction band lies too low. So four distorted starting structures were relaxed again at a k-point where that band lies 0.56 eV higher. The lowest structure that kept those electrons localised gave no such state back at the usual k-point, with its atoms held. A DX centre isn't ruled out.", "The remaining notes are on the crystal's structure and ground state.", "At its size, the gap in r²SCAN is typically 20 to 40% too narrow, by our tests, and can be under half the real one."]}, "run_times": {"this_property": ["Our DFT code, r²SCAN single point (6 atoms, 128 k-points): 5 s on 4 vCPUs (AMD EPYC).", "Our DFT code, HSE06 single point with band energies (6 atoms, 216 k-points, bands at 1 k-point): 31 s on 16 vCPUs (AMD EPYC).", "Our DFT code, r²SCAN single point with band energies (6 atoms, 216 k-points, bands at 4 k-points): 6 s on 4 vCPUs (AMD EPYC).", "Our DFT code, r²SCAN DFPT Γ-point phonons, permittivity and Born charges with their ground state (6 atoms, 512 k-points, further k-points of its own for the field's response): 42 s on 16 vCPUs (AMD EPYC).", "pydefect, finite-size charge corrections, 17 runs: 2 to 4 s each on 4 vCPUs (AMD EPYC), summing to 38 s.", "Its runs, timed or not, include those on the perfect crystal, and the semilocal search for the defect's structures."]}}